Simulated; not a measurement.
{"material": "amorphous SiO₂/largely crystalline HfO₂ with an oxide layer of 75% Pb and 25% Sc", "family": "dipole layers between amorphous silica and largely crystalline hafnia", "design": {"dopant": "Sc", "codopant": "Pb", "share": 75}, "added_cations_1e14_per_cm2": {"Pb": 5.44, "Sc": 1.81}, "method": "Learned potentials made this structure. NEP89 quenched the two films, and PET-MAD relaxed them, and then, with every mass set to 25 u, melted the middle of the stack at 5000 K, held it at 3200 K for 4.5 ps, cooled it to 1400 K in 9 ps and then to 100 K, and relaxed it. r²SCAN at 500 eV (PAW, Γ point, dipole correction) then relaxed it for up to 12 steps, towards 0.12 eV/Å. Atoms tagged 0 stayed where the potentials put them, and those tagged 2 moved as one body. The undoped stacks' and crystalline oxides' values were calculated beforehand in the DFT code, with the same PAW files. A threshold shift is the vacuum step of a blank, which is the same stack with a layer of HfO₂, less this stack's.", "check_against_measurements": "This method missed its check: for six elements, differences between mean shifts were 0.32 V off, where 0.25 was allowed and predicting no change gives 0.44. That supports a large change's direction, and not its size. The other quantities are unchecked. No measured shift was compared for Pb. Measured with Sc alone, in other stacks: −0.05 V for a whole film of its oxide, with fixed charge taken out (Adachi et al., ECS Transactions 11(4), 157, 2007).", "limits": "There is no silicon channel, gate metal or fixed charge, and the layer was put at the interface by hand. The potentials have no explicit long-range electrostatics. PET-MAD's energies favour large dipoles more than r²SCAN's do, so it probably exaggerates differences between layers. The slab's free faces can set its gap. The melt's height is fixed by an assumed volume for each oxide, which the added thickness mostly repeats.", "note": "This is one small glass. Its step scatters from glass to glass by 0.6 to 1.2 V, depending on the layer, so only the mean of many is a prediction. A state's shares are as the DFT code divides it among the atoms, and another division would give other shares.", "zero_of_the_shifts": "The blank only adds HfO₂ to HfO₂, which should shift nothing, yet its vacuum step lies 0.26 ± 0.05 V from that of the stack with no layer, for an unknown cause. So the zero of these shifts is unsure by about that much, and those from the blank were mostly more negative than the measured ones.", "threshold_shift_of_all_cells_V": {"mean": -0.781, "standard_error": 0.069, "cells": 127, "mean_from_the_stack_with_no_layer": -0.507}, "r2SCAN": {"vacuum_step_hafnia_less_silica_eV": 0.824, "slab_gap_eV": 3.235, "highest_filled_state_shares": {"O": 0.95, "Si": 0.0, "Hf": 0.05, "Pb": 0.0, "Sc": 0.0}, "lowest_empty_state_shares": {"O": 0.54, "Si": 0.17, "Hf": 0.0, "Pb": 0.28, "Sc": 0.0}, "threshold_shift_V": -2.646, "largest_force_left_eV_per_angstrom": 0.096, "dopants": {"Pb": {"effective_coordination_number": 4.06, "oxygen_bond_angstrom": 2.392, "share_of_its_oxygens_on_Si": 0.35, "share_of_its_oxygens_on_Hf": 0.7}, "Sc": {"effective_coordination_number": 4.1, "oxygen_bond_angstrom": 2.026, "share_of_its_oxygens_on_Si": 0.25, "share_of_its_oxygens_on_Hf": 0.62}}, "Si_O_Si_bridges": 44, "oxygens_on_one_Si": 8, "O_O_bonds": 0}, "structure_from_the_learned_potentials": {"cell_angstrom": [10.5, 10.5, 29.0], "elements": "O O Si O O O O O O Si Si Si Si O O Si O Si O O O Si Si O O Si O O Si O O O O Si O Si Si O O Si O O O O O O O O Si O O O Si O O O O Si Si Si Si O Si Si O O O O O Si O O Hf O O Hf O Hf Hf O O O Hf Hf O O Hf O Hf O Hf O O O Hf O Hf O O O O O Hf O O O O O O O O O O O O O O O O Hf O O Hf Hf O O O Hf O O Hf Hf O O O Hf O O Hf Hf O Hf Hf Hf Pb O O O Pb O O Sc Pb Pb O Sc O O Pb Pb O", "tags": "11001001010010001110111011101010100111100110100101100101011000010011101021212121212121112222221211111221222211121111211111121122221122221221212211111111111111111", "positions_angstrom": [[2.196, 3.557, 11.723], [4.517, 8.285, 9.827], [0.344, 5.976, 6.006], [9.718, 9.804, 5.194], [6.277, 1.098, 12.027], [4.152, 6.838, 7.693], [7.251, 0.693, 5.079], [8.742, 2.651, 12.513], [0.529, 8.757, 7.313], [7.53, 7.617, 12.33], [0.458, 9.596, 8.685], [3.5, 6.407, 6.266], [5.437, 5.314, 11.596], [6.832, 5.11, 6.556], [0.654, 3.058, 7.737], [5.507, 4.121, 6.424], [6.6, 10.419, 9.534], [10.226, 7.952, 10.882], [7.524, 5.211, 8.881], [6.113, 8.684, 7.698], [2.162, 2.275, 9.481], [6.366, 4.031, 9.168], [8.429, 2.18, 14.11], [4.323, 5.068, 5.809], [0.408, 9.217, 11.779], [1.844, 9.75, 11.205], [5.528, 3.928, 12.457], [5.189, 3.599, 7.932], [0.65, 2.101, 8.995], [5.562, 2.706, 5.552], [0.773, 6.802, 10.572], [8.28, 10.356, 7.282], [7.277, 9.082, 11.646], [6.818, 10.139, 7.965], [4.544, 0.043, 5.162], [2.703, 2.219, 10.987], [5.152, 2.301, 12.261], [5.159, 8.337, 12.75], [9.786, 8.84, 9.55], [5.759, 1.071, 5.716], [3.595, 9.379, 7.313], [4.078, 6.301, 11.622], [7.318, 2.975, 10.073], [9.48, 6.137, 6.935], [6.903, 2.502, 14.479], [8.721, 3.647, 7.286], [3.735, 7.748, 5.304], [1.808, 9.484, 9.614], [0.486, 8.895, 5.679], [10.04, 2.61, 10.082], [9.492, 3.042, 15.002], [1.92, 6.02, 6.483], [4.563, 8.34, 8.117], [8.568, 0.723, 10.881], [1.916, 9.595, 5.234], [5.293, 4.782, 10.087], [0.292, 7.362, 5.109], [4.259, 7.982, 11.465], [7.106, 0.047, 11.054], [8.717, 0.44, 5.81], [3.476, 9.358, 5.684], [0.119, 4.393, 5.527], [10.071, 3.192, 6.521], [8.638, 2.335, 10.898], [9.642, 1.796, 5.809], [0.574, 0.648, 8.309], [2.902, 8.757, 11.852], [2.062, 0.813, 11.617], [4.141, 1.916, 13.456], [8.234, 5.179, 7.423], [9.048, 7.343, 11.791], [5.866, 0.78, 7.312], [6.603, 5.971, 22.395], [5.432, 9.415, 19.075], [4.854, 7.084, 22.104], [8.133, 10.387, 16.697], [6.602, 4.598, 23.867], [5.071, 0.961, 18.979], [1.356, 3.307, 23.495], [6.739, 8.758, 16.493], [3.105, 4.598, 23.866], [1.634, 3.608, 16.042], [8.355, 8.558, 23.491], [3.077, 3.03, 17.408], [1.357, 9.813, 21.908], [3.248, 4.981, 17.885], [8.271, 1.277, 19.407], [1.268, 1.665, 17.589], [3.103, 5.971, 22.392], [3.104, 9.848, 23.867], [10.104, 0.724, 22.391], [10.104, 4.601, 23.868], [3.105, 2.157, 23.921], [6.605, 7.407, 23.92], [1.35, 5.213, 19.469], [1.356, 4.562, 21.911], [10.344, 3.037, 16.837], [8.115, 3.175, 19.455], [1.12, 9.796, 18.66], [4.562, 3.087, 16.054], [10.03, 4.515, 18.055], [8.353, 4.562, 21.912], [8.355, 3.307, 23.494], [10.112, 5.826, 20.281], [10.104, 2.159, 23.919], [3.104, 7.407, 23.917], [4.854, 1.836, 22.104], [10.104, 7.41, 23.919], [6.545, 0.973, 20.315], [6.648, 0.976, 17.629], [6.594, 5.961, 20.271], [8.353, 9.812, 21.907], [4.629, 2.996, 18.961], [10.07, 0.971, 20.264], [4.761, 6.567, 15.518], [3.628, 0.866, 17.378], [8.354, 7.087, 22.103], [3.135, 5.814, 20.275], [4.838, 6.993, 18.423], [6.644, 7.993, 18.351], [1.794, 3.233, 19.338], [8.34, 9.611, 18.599], [10.182, 8.267, 18.328], [6.604, 0.722, 22.394], [6.567, 4.989, 18.031], [3.24, 0.653, 20.177], [10.104, 9.85, 23.86], [1.356, 8.558, 23.491], [4.854, 9.809, 21.91], [1.356, 1.839, 22.104], [8.327, 5.102, 19.422], [1.402, 1.243, 19.614], [4.855, 4.56, 21.909], [6.605, 2.157, 23.92], [6.605, 9.848, 23.866], [4.855, 8.555, 23.493], [9.955, 9.128, 16.564], [8.354, 1.838, 22.103], [3.104, 0.722, 22.395], [1.974, 10.267, 16.8], [1.354, 7.087, 22.102], [4.938, 5.01, 19.384], [10.103, 5.973, 22.395], [4.855, 3.306, 23.493], [1.728, 2.506, 13.966], [4.31, 2.159, 10.866], [1.196, 6.933, 18.247], [8.507, 7.067, 18.469], [5.265, 1.152, 15.249], [1.325, 0.329, 15.002], [2.939, 8.64, 16.395], [5.694, 8.06, 14.703], [3.624, 8.568, 20.166], [10.259, 9.357, 14.22], [8.631, 0.572, 14.626], [3.41, 6.829, 16.996], [6.692, 6.297, 11.801], [9.168, 1.458, 17.461], [6.262, 4.642, 15.8], [2.274, 5.311, 10.085], [7.482, 7.669, 13.936]]}, "structure_after_r2SCAN": {"cell_angstrom": [10.5, 10.5, 29.0], "elements": "O O Si O O O O O O Si Si Si Si O O Si O Si O O O Si Si O O Si O O Si O O O O Si O Si Si O O Si O O O O O O O O Si O O O Si O O O O Si Si Si Si O Si Si O O O O O Si O O Hf O O Hf O Hf Hf O O O Hf Hf O O Hf O Hf O Hf O O O Hf O Hf O O O O O Hf O O O O O O O O O O O O O O O O Hf O O Hf Hf O O O Hf O O Hf Hf O O O Hf O O Hf Hf O Hf Hf Hf Pb O O O Pb O O Sc Pb Pb O Sc O O Pb Pb O", "tags": "11001001010010001110111011101010100111100110100101100101011000010011101021212121212121112222221211111221222211121111211111121122221122221221212211111111111111111", "positions_angstrom": [[2.267, 3.601, 11.583], [4.528, 8.308, 9.799], [0.344, 5.976, 6.006], [9.718, 9.804, 5.194], [6.338, 1.171, 12.001], [4.152, 6.838, 7.693], [7.251, 0.693, 5.079], [8.826, 2.836, 12.426], [0.529, 8.757, 7.313], [7.585, 7.693, 12.347], [0.458, 9.596, 8.685], [3.5, 6.407, 6.266], [5.495, 5.398, 11.573], [6.832, 5.11, 6.556], [0.654, 3.058, 7.737], [5.507, 4.121, 6.424], [6.652, 10.424, 9.536], [10.262, 7.963, 10.895], [7.537, 5.248, 8.872], [6.113, 8.684, 7.698], [2.229, 2.251, 9.402], [6.369, 4.069, 9.158], [8.572, 2.509, 14.058], [4.323, 5.068, 5.809], [0.459, 9.236, 11.746], [1.887, 9.765, 11.168], [5.597, 3.984, 12.364], [5.189, 3.599, 7.932], [0.694, 2.102, 8.987], [5.562, 2.706, 5.552], [0.803, 6.814, 10.548], [8.28, 10.356, 7.282], [7.434, 9.171, 11.66], [6.818, 10.139, 7.965], [4.544, 0.043, 5.162], [2.772, 2.226, 10.911], [5.198, 2.367, 12.184], [5.26, 8.502, 12.65], [9.796, 8.84, 9.551], [5.759, 1.071, 5.716], [3.595, 9.379, 7.313], [4.138, 6.372, 11.641], [7.341, 3.016, 10.023], [9.48, 6.137, 6.935], [7.082, 2.908, 14.462], [8.721, 3.647, 7.286], [3.735, 7.748, 5.304], [1.83, 9.473, 9.577], [0.486, 8.895, 5.679], [10.099, 2.665, 10.05], [9.71, 3.379, 14.848], [1.92, 6.02, 6.483], [4.563, 8.34, 8.117], [8.619, 0.819, 10.857], [1.916, 9.595, 5.234], [5.326, 4.892, 10.049], [0.292, 7.362, 5.109], [4.316, 8.046, 11.45], [7.178, 0.112, 11.05], [8.717, 0.44, 5.81], [3.476, 9.358, 5.684], [0.119, 4.393, 5.527], [10.071, 3.192, 6.521], [8.687, 2.43, 10.857], [9.642, 1.796, 5.809], [0.574, 0.648, 8.309], [2.938, 8.777, 11.829], [2.123, 0.833, 11.546], [4.184, 2.037, 13.377], [8.234, 5.179, 7.423], [9.097, 7.354, 11.814], [5.866, 0.78, 7.312], [6.721, 6.767, 22.186], [5.576, 9.968, 18.967], [4.972, 7.88, 21.895], [8.265, 10.778, 16.641], [6.72, 5.394, 23.658], [5.196, 1.526, 18.833], [1.474, 4.103, 23.286], [6.853, 9.206, 16.405], [3.223, 5.394, 23.657], [1.736, 4.14, 15.922], [8.473, 9.354, 23.282], [3.206, 3.563, 17.263], [1.475, 10.609, 21.7], [3.345, 5.504, 17.79], [8.381, 1.879, 19.218], [1.412, 2.17, 17.428], [3.221, 6.767, 22.184], [3.222, 10.644, 23.658], [10.222, 1.52, 22.182], [10.222, 5.397, 23.659], [3.222, 2.953, 23.713], [6.722, 8.203, 23.711], [1.487, 5.773, 19.306], [1.474, 5.358, 21.702], [10.468, 3.544, 16.74], [8.252, 3.79, 19.226], [1.281, 10.287, 18.541], [4.663, 3.581, 15.882], [10.187, 5.059, 17.949], [8.47, 5.358, 21.704], [8.473, 4.103, 23.286], [10.261, 6.689, 20.013], [10.222, 2.955, 23.71], [3.221, 8.203, 23.709], [4.972, 2.632, 21.896], [10.222, 8.206, 23.71], [6.652, 1.678, 20.135], [6.807, 1.478, 17.52], [6.731, 6.797, 20.025], [8.471, 10.608, 21.698], [4.755, 3.576, 18.792], [10.176, 1.652, 20.076], [4.848, 6.949, 15.43], [3.756, 1.383, 17.225], [8.472, 7.883, 21.895], [3.23, 6.501, 20.088], [4.877, 7.565, 18.259], [6.73, 8.438, 18.318], [1.886, 3.784, 19.18], [8.49, 10.075, 18.537], [10.307, 8.668, 18.275], [6.722, 1.518, 22.186], [6.636, 5.579, 17.93], [3.382, 1.313, 19.998], [10.222, 10.646, 23.652], [1.473, 9.354, 23.282], [4.972, 10.605, 21.701], [1.474, 2.635, 21.895], [8.468, 5.721, 19.263], [1.511, 1.777, 19.448], [4.973, 5.356, 21.7], [6.723, 2.953, 23.712], [6.723, 10.644, 23.657], [4.973, 9.351, 23.285], [10.097, 9.564, 16.506], [8.472, 2.634, 21.895], [3.222, 1.518, 22.186], [2.111, 10.729, 16.691], [1.472, 7.883, 21.894], [5.014, 5.612, 19.25], [10.221, 6.769, 22.186], [4.973, 4.102, 23.284], [1.801, 2.888, 13.927], [4.38, 2.191, 10.78], [1.403, 7.459, 17.971], [8.621, 7.528, 18.132], [5.414, 1.571, 15.243], [1.391, 0.744, 14.907], [3.187, 9.194, 16.201], [5.78, 8.442, 14.675], [3.702, 9.235, 19.984], [10.362, 9.73, 14.207], [8.737, 0.911, 14.567], [3.449, 7.347, 16.869], [6.745, 6.38, 11.788], [9.304, 1.944, 17.307], [6.401, 5.115, 15.701], [2.348, 5.369, 10.046], [7.502, 7.781, 13.945]]}, "run_times": ["melt and quench of 2 cells with the learned potential PET-MAD, 64 runs (161 atoms): 2,574 to 8,389 s each on 4 vCPUs (AMD EPYC, Intel Xeon).", "r²SCAN relaxation, 128 runs (161 atoms): 114 to 1,259 s each on 16 vCPUs (AMD EPYC, Intel Xeon).", "HSE06 single point, 4 runs (161 atoms): 429 to 962 s each on 16 vCPUs (AMD EPYC, Intel Xeon)."]}